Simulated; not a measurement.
{"pair": "Kr–Sb", "atomic_numbers": [36, 51], "series": ["Short-range repulsion between Kr and another atom", "Short-range repulsion between Sb and another atom"], "about": "The energy of two neutral atoms as they're pushed together, over that of the separate atoms in the same method. It sets how an ion scatters and slows in plasma etching, sputtering and implantation. Each value is that of the lowest electronic state found with the nuclei at rest. A real collision can be too fast to stay in that state, and can eject electrons, and in a solid the neighbours change the last few eV.", "method": "All-electron calculations in PySCF, spin-unrestricted, with scalar relativity (spin-free X2C), Gaussian nuclei, density fitting and no spin–orbit coupling. The basis is Dyall's uncontracted all-electron triple-zeta one, to which we added even-tempered diffuse functions, and d and f functions in its gaps. It has no counterpoise correction. Of the functionals, r²SCAN is the main one, and only ωB97M-V has a term for dispersion.", "search": "At each distance r²SCAN searched the spins and the numbers of filled σ, π, δ and φ orbitals, in the like double-zeta basis, with real orbitals and the symmetry C2v. It moved one electron at a time, tried the neighbouring distances' configurations and orbitals, and tried opposite spins on the two atoms. The other methods ranked up to twelve of its configurations within 2 eV of its lowest, in that basis. Its own lowest few and each of theirs were then run in the triple-zeta basis, where each method gives its lowest. They all start from r²SCAN's orbitals, so they can miss a state that it puts higher or lacks, as where Hartree–Fock would part the two spins further, or slide into another of the same symmetry. No solution's stability was tested, so one may be a saddle point, and too high. For each free atom, up to eight within 2 eV were run in every method. A d-block atom was also run from every high-spin filling of its s and d orbitals, and of their hybrids. Under about 100 eV, Hartree–Fock then made a like search of its own for the pair, and gives the lower of its two results. MP2 and CCSD(T) weren't run on that search's states.", "correlated_methods": "CCSD(T) is unrestricted MP2 in the triple-zeta basis, plus the difference between CCSD(T) and MP2 in the double-zeta one, without its highest empty orbitals. For the pair it's the lowest over the configurations that are lowest in r²SCAN, ωB97M-V or MP2. A run with an amplitude over 0.6 has broken down, and isn't counted, for the pair or for an atom. CCSD(T) also needs the same Hartree–Fock determinant in both bases. So under 100 eV it isn't given where a jump in the difference between their MP2 correlation energies suggests otherwise, as at about 0.2% of points. MP2 and CCSD(T) correlate the outer 23 of the 87 electrons, and are given only at distances where a gap still lies between those and the rest. In MP2 tests of four heavy pairs that freeze shallow shells, that raised the repulsion by up to 4% at 20 to 110 eV, and by up to 16% at a few eV.", "formulas": "ZBL, Kr–C and Molière aren't calculations of this pair. They're the general screened Coulomb formulas that simulators of sputtering and implantation use, with the last two on Firsov's screening length, as in SDTrimSP's manual (Mutzke et al., report IPP 2019-02).", "numerical_checks": "A sample of 89 pairs was searched again, about twice as widely. Atoms with open d shells are the hardest to search, and there is one such atom in 39 of those pairs, and two in 14. Of the sample's 1845 distances, the second search was over 0.05 eV lower at 5 (at worst by 0.08 eV, for Mg–La at 2.2 Å, or 4% of its energy of 2.11 eV), and the first at 4 (at worst by 0.12 eV, for Br–Zr at 2 Å, or 7.1% of its energy of -1.67 eV). At 24 test geometries of 12 pairs, a much finer grid, exact integrals on the same density, and dropping fewer nearly dependent functions each moved r²SCAN's repulsion by at most 0.004 eV, and at most 0.7%.", "lab_check": "This sort of pair hasn't been checked against measurements, which we have only for pairs of noble gases. Pairs of noble gases missed our check against 26 curves of 14 pairs, which were fitted to the scattering of fast beams between 1954 and 1974, and mostly come from one review (Leonas, Sov. Phys. Usp. 15, 266 (1973)). At the middles of those curves, from 0.4 to 78 eV, r²SCAN's closest approach is off by a mean 5.4% (the mark was 5%, the signed mean is +3.7% and the worst 13%), CCSD(T)'s by 5.4% and the ZBL formula's by 9.7%. In its changes between pairs, of a mean 0.61 Å, r²SCAN is off by 21% (the mark was a third), with the right sign in 219 of the 222 over 0.1 Å.", "free_atoms_in_r²SCAN": {"Kr": {"spin": 0, "highest_filled_level_eV": -9.65}, "Sb": {"spin": 3, "highest_filled_level_eV": -5.83}}, "energies_eV": [{"distance_Å": 0.3, "r²SCAN": 10824.8, "LDA": 10797.3, "PBE0": 10817.9, "ωB97M-V": 10824.4, "Hartree–Fock": 10837.7, "ZBL": 11152.7, "Kr–C": 10586.7, "Molière": 11253.7}, {"distance_Å": 0.35, "r²SCAN": 7393.4, "LDA": 7370.0, "PBE0": 7388.4, "ωB97M-V": 7394.0, "Hartree–Fock": 7408.6, "ZBL": 7466.3, "Kr–C": 7076.5, "Molière": 7871.3}, {"distance_Å": 0.4, "r²SCAN": 5175.9, "LDA": 5157.1, "PBE0": 5172.2, "ωB97M-V": 5176.5, "Hartree–Fock": 5189.2, "MP2": 5186.0, "CCSD(T)": 5186.1, "ZBL": 5173.7, "Kr–C": 4884.5, "Molière": 5677.1}, {"distance_Å": 0.45, "r²SCAN": 3656.5, "LDA": 3641.1, "PBE0": 3653.7, "ωB97M-V": 3657.2, "Hartree–Fock": 3667.4, "MP2": 3663.1, "CCSD(T)": 3663.6, "ZBL": 3685.3, "Kr–C": 3460.0, "Molière": 4184.9}, {"distance_Å": 0.5, "r²SCAN": 2668.5, "LDA": 2655.4, "PBE0": 2666.4, "ωB97M-V": 2669.2, "Hartree–Fock": 2679.0, "MP2": 2674.0, "CCSD(T)": 2674.5, "ZBL": 2684.6, "Kr–C": 2504.2, "Molière": 3134.9}, {"distance_Å": 0.6, "r²SCAN": 1534.5, "LDA": 1524.8, "PBE0": 1533.0, "ωB97M-V": 1535.7, "Hartree–Fock": 1543.2, "MP2": 1538.9, "CCSD(T)": 1539.5, "ZBL": 1501.1, "Kr–C": 1381.2, "Molière": 1819.9}, {"distance_Å": 0.7, "r²SCAN": 930.1, "LDA": 922.1, "PBE0": 928.9, "ωB97M-V": 930.9, "Hartree–Fock": 937.9, "MP2": 933.8, "CCSD(T)": 934.3, "ZBL": 884.7, "Kr–C": 803.2, "Molière": 1090.2}, {"distance_Å": 0.8, "r²SCAN": 567.6, "LDA": 561.2, "PBE0": 566.6, "ωB97M-V": 568.2, "Hartree–Fock": 574.0, "MP2": 569.8, "CCSD(T)": 570.4, "ZBL": 542.1, "Kr–C": 485.5, "Molière": 667.4}, {"distance_Å": 0.9, "r²SCAN": 353.0, "LDA": 348.0, "PBE0": 352.3, "ωB97M-V": 353.5, "Hartree–Fock": 357.8, "MP2": 354.1, "CCSD(T)": 354.7, "ZBL": 342.5, "Kr–C": 302.0, "Molière": 415.2}, {"distance_Å": 1.0, "r²SCAN": 228.0, "LDA": 224.0, "PBE0": 227.5, "ωB97M-V": 228.4, "Hartree–Fock": 232.0, "MP2": 228.6, "CCSD(T)": 229.2, "ZBL": 222.0, "Kr–C": 191.9, "Molière": 261.6}, {"distance_Å": 1.1, "r²SCAN": 152.6, "LDA": 149.2, "PBE0": 152.2, "ωB97M-V": 152.9, "Hartree–Fock": 156.2, "MP2": 153.0, "CCSD(T)": 153.5, "ZBL": 147.1, "Kr–C": 123.9, "Molière": 166.5}, {"distance_Å": 1.2, "r²SCAN": 104.7, "LDA": 101.7, "PBE0": 104.4, "ωB97M-V": 104.9, "Hartree–Fock": 108.0, "MP2": 104.9, "CCSD(T)": 105.5, "ZBL": 99.38, "Kr–C": 80.98, "Molière": 106.8}, {"distance_Å": 1.3, "r²SCAN": 72.73, "LDA": 70.09, "PBE0": 72.45, "ωB97M-V": 72.89, "Hartree–Fock": 75.79, "MP2": 72.95, "CCSD(T)": 73.45, "ZBL": 68.35, "Kr–C": 53.44, "Molière": 69.04}, {"distance_Å": 1.4, "r²SCAN": 50.76, "LDA": 48.45, "PBE0": 50.51, "ωB97M-V": 50.87, "Hartree–Fock": 53.54, "MP2": 50.98, "CCSD(T)": 51.41, "ZBL": 47.79, "Kr–C": 35.54, "Molière": 44.88}, {"distance_Å": 1.5, "r²SCAN": 35.48, "LDA": 33.45, "PBE0": 35.26, "ωB97M-V": 35.53, "Hartree–Fock": 37.95, "MP2": 35.7, "CCSD(T)": 36.06, "ZBL": 33.91, "Kr–C": 23.79, "Molière": 29.32}, {"distance_Å": 1.6, "r²SCAN": 24.82, "LDA": 23.05, "PBE0": 24.64, "ωB97M-V": 24.84, "Hartree–Fock": 27.03, "MP2": 25.05, "CCSD(T)": 25.34, "ZBL": 24.39, "Kr–C": 16.0, "Molière": 19.25}, {"distance_Å": 1.8, "r²SCAN": 12.3, "LDA": 10.93, "PBE0": 12.17, "ωB97M-V": 12.27, "Hartree–Fock": 14.08, "MP2": 12.55, "CCSD(T)": 12.71, "ZBL": 13.08, "Kr–C": 7.334, "Molière": 8.384}, {"distance_Å": 2.0, "r²SCAN": 6.332, "LDA": 5.221, "PBE0": 6.229, "ωB97M-V": 6.258, "Hartree–Fock": 7.809, "MP2": 6.606, "CCSD(T)": 6.671, "ZBL": 7.29, "Kr–C": 3.406, "Molière": 3.698}, {"distance_Å": 2.2, "r²SCAN": 3.527, "LDA": 2.596, "PBE0": 3.442, "ωB97M-V": 3.419, "Hartree–Fock": 4.786, "MP2": 3.81, "CCSD(T)": 3.805, "ZBL": 4.191, "Kr–C": 1.599, "Molière": 1.647}, {"distance_Å": 2.4, "r²SCAN": 2.251, "LDA": 1.45, "PBE0": 2.173, "ωB97M-V": 2.106, "Hartree–Fock": 3.33, "MP2": 2.527, "CCSD(T)": 2.468, "ZBL": 2.467, "Kr–C": 0.757, "Molière": 0.74}, {"distance_Å": 2.6, "r²SCAN": 1.556, "LDA": 1.012, "PBE0": 1.544, "ωB97M-V": 1.526, "Hartree–Fock": 2.208, "MP2": 1.668, "CCSD(T)": 1.742, "ZBL": 1.478, "Kr–C": 0.361, "Molière": 0.335}, {"distance_Å": 2.8, "r²SCAN": 0.872, "LDA": 0.523, "PBE0": 0.866, "ωB97M-V": 0.9, "Hartree–Fock": 1.346, "MP2": 0.937, "CCSD(T)": 0.996, "ZBL": 0.897, "Kr–C": 0.173, "Molière": 0.152}, {"distance_Å": 3.0, "r²SCAN": 0.479, "LDA": 0.215, "PBE0": 0.478, "ωB97M-V": 0.485, "Hartree–Fock": 0.817, "MP2": 0.514, "CCSD(T)": 0.558, "ZBL": 0.551, "Kr–C": 0.083, "Molière": 0.07}, {"distance_Å": 3.25, "r²SCAN": 0.217, "LDA": 0.034, "PBE0": 0.221, "ωB97M-V": 0.209, "Hartree–Fock": 0.433, "MP2": 0.228, "CCSD(T)": 0.259, "ZBL": 0.302, "Kr–C": 0.034, "Molière": 0.026}, {"distance_Å": 3.5, "r²SCAN": 0.091, "LDA": -0.034, "PBE0": 0.097, "ωB97M-V": 0.078, "Hartree–Fock": 0.227, "MP2": 0.09, "CCSD(T)": 0.11, "ZBL": 0.167, "Kr–C": 0.014, "Molière": 0.01}, {"distance_Å": 3.75, "r²SCAN": 0.032, "LDA": -0.053, "PBE0": 0.039, "ωB97M-V": 0.021, "Hartree–Fock": 0.118, "MP2": 0.025, "CCSD(T)": 0.038, "ZBL": 0.093, "Kr–C": 0.006, "Molière": 0.004}], "closest_approach": {"about": "The turning point of a head-on collision with that energy in the centre-of-mass frame, by interpolating each method's energies.", "values": [{"energy_eV": 1, "distance_Å": {"r²SCAN": 2.755, "LDA": 2.605, "PBE0": 2.753, "ωB97M-V": 2.763, "Hartree–Fock": 2.919, "MP2": 2.778, "CCSD(T)": 2.799, "ZBL": 2.756, "Kr–C": 2.325, "Molière": 2.325}, "formulas'_errors_in_%_of_r²SCAN's_distance": {"ZBL": 0.1, "Kr–C": -15.6, "Molière": -15.6}, "of_the_methods_but_Hartree–Fock": {"spread_in_%_of_r²SCAN's_distance": 7.0, "against_ZBL": "they disagree on the sign"}}, {"energy_eV": 3, "distance_Å": {"r²SCAN": 2.267, "LDA": 2.156, "PBE0": 2.254, "ωB97M-V": 2.249, "Hartree–Fock": 2.454, "MP2": 2.314, "CCSD(T)": 2.304, "ZBL": 2.325, "Kr–C": 2.033, "Molière": 2.052}, "formulas'_errors_in_%_of_r²SCAN's_distance": {"ZBL": 2.6, "Kr–C": -10.3, "Molière": -9.5}, "of_the_methods_but_Hartree–Fock": {"spread_in_%_of_r²SCAN's_distance": 7.0, "against_ZBL": "all stop the atoms closer together"}}, {"energy_eV": 10, "distance_Å": {"r²SCAN": 1.861, "LDA": 1.824, "PBE0": 1.857, "ωB97M-V": 1.859, "Hartree–Fock": 1.912, "MP2": 1.869, "CCSD(T)": 1.872, "ZBL": 1.89, "Kr–C": 1.72, "Molière": 1.757}, "formulas'_errors_in_%_of_r²SCAN's_distance": {"ZBL": 1.6, "Kr–C": -7.6, "Molière": -5.6}, "of_the_methods_but_Hartree–Fock": {"spread_in_%_of_r²SCAN's_distance": 2.6, "against_ZBL": "all stop the atoms closer together"}}, {"energy_eV": 30, "distance_Å": {"r²SCAN": 1.547, "LDA": 1.529, "PBE0": 1.545, "ωB97M-V": 1.547, "Hartree–Fock": 1.569, "MP2": 1.549, "CCSD(T)": 1.552, "ZBL": 1.537, "Kr–C": 1.442, "Molière": 1.495}, "formulas'_errors_in_%_of_r²SCAN's_distance": {"ZBL": -0.7, "Kr–C": -6.8, "Molière": -3.4}, "of_the_methods_but_Hartree–Fock": {"spread_in_%_of_r²SCAN's_distance": 1.5, "against_ZBL": "they disagree on the sign"}}, {"energy_eV": 100, "distance_Å": {"r²SCAN": 1.212, "LDA": 1.204, "PBE0": 1.212, "ωB97M-V": 1.213, "Hartree–Fock": 1.221, "MP2": 1.213, "CCSD(T)": 1.215, "ZBL": 1.198, "Kr–C": 1.15, "Molière": 1.215}, "formulas'_errors_in_%_of_r²SCAN's_distance": {"ZBL": -1.2, "Kr–C": -5.1, "Molière": 0.2}, "of_the_methods_but_Hartree–Fock": {"spread_in_%_of_r²SCAN's_distance": 0.8, "against_ZBL": "all stop the atoms farther apart"}}, {"energy_eV": 300, "distance_Å": {"r²SCAN": 0.936, "LDA": 0.933, "PBE0": 0.936, "ωB97M-V": 0.937, "Hartree–Fock": 0.94, "MP2": 0.937, "CCSD(T)": 0.937, "ZBL": 0.93, "Kr–C": 0.901, "Molière": 0.97}, "formulas'_errors_in_%_of_r²SCAN's_distance": {"ZBL": -0.7, "Kr–C": -3.7, "Molière": 3.6}, "of_the_methods_but_Hartree–Fock": {"spread_in_%_of_r²SCAN's_distance": 0.5, "against_ZBL": "all stop the atoms farther apart"}}, {"energy_eV": 1000, "distance_Å": {"r²SCAN": 0.685, "LDA": 0.684, "PBE0": 0.685, "ωB97M-V": 0.686, "Hartree–Fock": 0.687, "MP2": 0.686, "CCSD(T)": 0.686, "ZBL": 0.676, "Kr–C": 0.659, "Molière": 0.717}, "formulas'_errors_in_%_of_r²SCAN's_distance": {"ZBL": -1.3, "Kr–C": -3.9, "Molière": 4.7}, "of_the_methods_but_Hartree–Fock": {"spread_in_%_of_r²SCAN's_distance": 0.4, "against_ZBL": "all stop the atoms farther apart"}}, {"energy_eV": 3000, "distance_Å": {"r²SCAN": 0.4809, "LDA": 0.4801, "PBE0": 0.4807, "ωB97M-V": 0.4809, "Hartree–Fock": 0.4814, "MP2": 0.4812, "CCSD(T)": 0.4812, "ZBL": 0.4821, "Kr–C": 0.4717, "Molière": 0.508}, "formulas'_errors_in_%_of_r²SCAN's_distance": {"ZBL": 0.3, "Kr–C": -1.9, "Molière": 5.6}, "of_the_methods_but_Hartree–Fock": {"spread_in_%_of_r²SCAN's_distance": 0.2, "against_ZBL": "all stop the atoms closer together"}}]}, "momentum_transfer_cross_section": {"about": "The classical scattering integral of 1 − cos θ over the impact area, at that energy in the centre-of-mass frame, by our own quadrature. A calculated curve counts only where it's positive, so the pair's attraction is left out. The nuclear stopping is the energy that the moving atom loses to one at rest, integrated over the impact area, and so is that area times half its loss in a head-on collision. It's for the elements' mean masses, and leaves out electronic stopping.", "values": [{"energy_eV": 100, "area_Å²": {"r²SCAN": 5.37, "LDA": 5.3, "PBE0": 5.36, "ωB97M-V": 5.38, "Hartree–Fock": 5.46, "MP2": 5.38, "CCSD(T)": 5.39, "ZBL": 5.23, "Kr–C": 4.77, "Molière": 5.25}, "formulas'_errors_in_%_of_r²SCAN's_area": {"ZBL": -2.6, "Kr–C": -11.2, "Molière": -2.2}, "nuclear_stopping": {"Kr on Sb": {"energy_in_the_laboratory_eV": 169, "eV_Å²": {"r²SCAN": 438.0, "ZBL": 427.0}}, "Sb on Kr": {"energy_in_the_laboratory_eV": 245, "eV_Å²": {"r²SCAN": 636.0, "ZBL": 620.0}}}}, {"energy_eV": 300, "area_Å²": {"r²SCAN": 3.28, "LDA": 3.25, "PBE0": 3.28, "ωB97M-V": 3.28, "Hartree–Fock": 3.31, "MP2": 3.28, "CCSD(T)": 3.29, "ZBL": 3.22, "Kr–C": 3.02, "Molière": 3.45}, "formulas'_errors_in_%_of_r²SCAN's_area": {"ZBL": -1.8, "Kr–C": -8.0, "Molière": 5.1}, "nuclear_stopping": {"Kr on Sb": {"energy_in_the_laboratory_eV": 506, "eV_Å²": {"r²SCAN": 802.0, "ZBL": 788.0}}, "Sb on Kr": {"energy_in_the_laboratory_eV": 736, "eV_Å²": {"r²SCAN": 1170.0, "ZBL": 1150.0}}}}, {"energy_eV": 1000, "area_Å²": {"r²SCAN": 1.81, "LDA": 1.8, "PBE0": 1.81, "ωB97M-V": 1.81, "Hartree–Fock": 1.82, "MP2": 1.81, "CCSD(T)": 1.81, "ZBL": 1.76, "Kr–C": 1.67, "Molière": 1.97}, "formulas'_errors_in_%_of_r²SCAN's_area": {"ZBL": -2.4, "Kr–C": -7.5, "Molière": 9.2}, "nuclear_stopping": {"Kr on Sb": {"energy_in_the_laboratory_eV": 1688, "eV_Å²": {"r²SCAN": 1470.0, "ZBL": 1440.0}}, "Sb on Kr": {"energy_in_the_laboratory_eV": 2453, "eV_Å²": {"r²SCAN": 2140.0, "ZBL": 2090.0}}}}, {"energy_eV": 3000, "area_Å²": {"r²SCAN": 0.943, "LDA": 0.94, "PBE0": 0.942, "ωB97M-V": 0.943, "Hartree–Fock": 0.946, "MP2": 0.945, "CCSD(T)": 0.945, "ZBL": 0.935, "Kr–C": 0.892, "Molière": 1.05}, "formulas'_errors_in_%_of_r²SCAN's_area": {"ZBL": -0.9, "Kr–C": -5.4, "Molière": 11.6}, "nuclear_stopping": {"Kr on Sb": {"energy_in_the_laboratory_eV": 5065, "eV_Å²": {"r²SCAN": 2310.0, "ZBL": 2290.0}}, "Sb on Kr": {"energy_in_the_laboratory_eV": 7359, "eV_Å²": {"r²SCAN": 3350.0, "ZBL": 3320.0}}}}]}, "electronic_states": {"about": "In r²SCAN. The screening is the energy as a share of the bare nuclei's repulsion. The spin is the excess of electrons with one spin over those with the other, or 2S. Where S² is well over S(S + 1), the determinant mixes several spin states, and its spin needn't be the true ground state's. Other methods' spins are given where their lowest configuration's differs. A dipole is positive if the second atom's end is. The next configuration's energy is over the lowest's, and is given only where one that was run lies within 1 eV. It has to differ in its numbers of σ, π, δ or φ electrons, or of doubly filled orbitals.", "values": [{"distance_Å": 0.3, "screening": 0.123, "electrons": "32 σ, 38 π, 13 δ, 4 φ", "spin": 3, "S²": 3.78, "highest_filled_level_eV": -3.88, "dipole_D": -3.11, "starts_tried": 18}, {"distance_Å": 0.35, "screening": 0.0979, "electrons": "32 σ, 37 π, 14 δ, 4 φ", "spin": 3, "S²": 3.77, "highest_filled_level_eV": -2.84, "dipole_D": -2.32, "next_configuration_eV": 0.31, "starts_tried": 20}, {"distance_Å": 0.4, "screening": 0.0783, "electrons": "34 σ, 36 π, 13 δ, 4 φ", "spin": 3, "S²": 3.75, "highest_filled_level_eV": -2.73, "dipole_D": 2.87, "spin_in_other_methods": {"LDA": 1, "PBE0": 1, "ωB97M-V": 1, "MP2": 1, "CCSD(T)": 1}, "next_configuration_eV": 0.04, "starts_tried": 30}, {"distance_Å": 0.45, "screening": 0.0622, "electrons": "35 σ, 36 π, 14 δ, 2 φ", "spin": 5, "S²": 8.76, "highest_filled_level_eV": -3.54, "dipole_D": -0.28, "next_configuration_eV": 0.53, "starts_tried": 25}, {"distance_Å": 0.5, "screening": 0.0505, "electrons": "35 σ, 37 π, 14 δ, 1 φ", "spin": 5, "S²": 8.76, "highest_filled_level_eV": -3.05, "dipole_D": -2.06, "spin_in_other_methods": {"PBE0": 3, "ωB97M-V": 3, "Hartree–Fock": 3, "MP2": 3, "CCSD(T)": 3}, "next_configuration_eV": 0.02, "starts_tried": 32}, {"distance_Å": 0.6, "screening": 0.0348, "electrons": "35 σ, 38 π, 14 δ", "spin": 5, "S²": 8.76, "highest_filled_level_eV": -3.43, "dipole_D": -1.71, "spin_in_other_methods": {"ωB97M-V": 3, "CCSD(T)": 3}, "next_configuration_eV": 0.17, "starts_tried": 26}, {"distance_Å": 0.7, "screening": 0.0246, "electrons": "36 σ, 38 π, 13 δ", "spin": 3, "S²": 3.76, "highest_filled_level_eV": -2.91, "dipole_D": -3.14, "spin_in_other_methods": {"LDA": 1, "ωB97M-V": 1, "MP2": 1, "CCSD(T)": 1}, "next_configuration_eV": 0.1, "starts_tried": 22}, {"distance_Å": 0.8, "screening": 0.0172, "electrons": "36 σ, 39 π, 12 δ", "spin": 1, "S²": 0.76, "highest_filled_level_eV": -2.94, "dipole_D": -3.71, "next_configuration_eV": 0.8, "starts_tried": 14}, {"distance_Å": 0.9, "screening": 0.012, "electrons": "36 σ, 39 π, 12 δ", "spin": 1, "S²": 0.76, "highest_filled_level_eV": -3.0, "dipole_D": -3.63, "starts_tried": 14}, {"distance_Å": 1.0, "screening": 0.00862, "electrons": "36 σ, 39 π, 12 δ", "spin": 1, "S²": 0.76, "highest_filled_level_eV": -3.1, "dipole_D": -3.83, "starts_tried": 14}, {"distance_Å": 1.1, "screening": 0.00635, "electrons": "36 σ, 39 π, 12 δ", "spin": 1, "S²": 0.76, "highest_filled_level_eV": -3.18, "dipole_D": -4.14, "starts_tried": 14}, {"distance_Å": 1.2, "screening": 0.00475, "electrons": "36 σ, 39 π, 12 δ", "spin": 1, "S²": 0.76, "highest_filled_level_eV": -3.23, "dipole_D": -4.44, "starts_tried": 14}, {"distance_Å": 1.3, "screening": 0.00358, "electrons": "36 σ, 39 π, 12 δ", "spin": 1, "S²": 0.76, "highest_filled_level_eV": -3.26, "dipole_D": -4.65, "starts_tried": 14}, {"distance_Å": 1.4, "screening": 0.00269, "electrons": "36 σ, 39 π, 12 δ", "spin": 1, "S²": 0.76, "highest_filled_level_eV": -3.29, "dipole_D": -4.75, "starts_tried": 12}, {"distance_Å": 1.5, "screening": 0.00201, "electrons": "36 σ, 39 π, 12 δ", "spin": 1, "S²": 0.76, "highest_filled_level_eV": -3.33, "dipole_D": -4.76, "starts_tried": 10}, {"distance_Å": 1.6, "screening": 0.0015, "electrons": "36 σ, 39 π, 12 δ", "spin": 1, "S²": 0.76, "highest_filled_level_eV": -3.38, "dipole_D": -4.7, "starts_tried": 9}, {"distance_Å": 1.8, "screening": 0.000838, "electrons": "36 σ, 39 π, 12 δ", "spin": 1, "S²": 0.76, "highest_filled_level_eV": -3.51, "dipole_D": -4.43, "starts_tried": 9}, {"distance_Å": 2.0, "screening": 0.000479, "electrons": "36 σ, 39 π, 12 δ", "spin": 1, "S²": 0.76, "highest_filled_level_eV": -3.63, "dipole_D": -4.02, "starts_tried": 9}, {"distance_Å": 2.2, "screening": 0.000293, "electrons": "36 σ, 39 π, 12 δ", "spin": 1, "S²": 0.76, "highest_filled_level_eV": -3.76, "dipole_D": -3.54, "starts_tried": 9}, {"distance_Å": 2.4, "screening": 0.000204, "electrons": "36 σ, 39 π, 12 δ", "spin": 1, "S²": 0.76, "highest_filled_level_eV": -3.87, "dipole_D": -3.03, "next_configuration_eV": 0.49, "starts_tried": 9}, {"distance_Å": 2.6, "screening": 0.000153, "electrons": "37 σ, 38 π, 12 δ", "spin": 3, "S²": 3.75, "highest_filled_level_eV": -3.99, "dipole_D": -2.09, "spin_in_other_methods": {"LDA": 1, "ωB97M-V": 1}, "next_configuration_eV": 0.16, "starts_tried": 11}, {"distance_Å": 2.8, "screening": 9.23e-05, "electrons": "37 σ, 38 π, 12 δ", "spin": 3, "S²": 3.75, "highest_filled_level_eV": -4.54, "dipole_D": -1.56, "next_configuration_eV": 0.65, "starts_tried": 11}, {"distance_Å": 3.0, "screening": 5.44e-05, "electrons": "37 σ, 38 π, 12 δ", "spin": 3, "S²": 3.75, "highest_filled_level_eV": -4.95, "dipole_D": -1.12, "starts_tried": 11}, {"distance_Å": 3.25, "screening": 2.67e-05, "electrons": "37 σ, 38 π, 12 δ", "spin": 3, "S²": 3.75, "highest_filled_level_eV": -5.31, "dipole_D": -0.71, "starts_tried": 11}, {"distance_Å": 3.5, "screening": 1.2e-05, "electrons": "37 σ, 38 π, 12 δ", "spin": 3, "S²": 3.75, "highest_filled_level_eV": -5.54, "dipole_D": -0.43, "starts_tried": 11}, {"distance_Å": 3.75, "screening": 4.55e-06, "electrons": "37 σ, 38 π, 12 δ", "spin": 3, "S²": 3.75, "highest_filled_level_eV": -5.67, "dipole_D": -0.25, "starts_tried": 11}]}, "convergence_with_the_basis": [{"distance_Å": 0.5, "r²SCAN_eV": {"double_zeta": 2692.9, "triple_zeta": 2668.5, "quadruple_zeta": 2662.3}, "triple_over_quadruple_in_%": 0.2}, {"distance_Å": 0.9, "r²SCAN_eV": {"double_zeta": 355.7, "triple_zeta": 353.0, "quadruple_zeta": 352.0}, "triple_over_quadruple_in_%": 0.3}, {"distance_Å": 1.5, "r²SCAN_eV": {"double_zeta": 35.77, "triple_zeta": 35.48, "quadruple_zeta": 35.31}, "triple_over_quadruple_in_%": 0.5}, {"distance_Å": 2.2, "r²SCAN_eV": {"double_zeta": 3.626, "triple_zeta": 3.527, "quadruple_zeta": 3.486}, "triple_over_quadruple_in_%": 1.2}], "against_VASP": {"about": "How close VASP's PAW files can come. These are other runs than those above: r²SCAN without spin and with Fermi smearing of 0.3 eV, for the pair and its atoms, so that both codes treat spin and occupations alike. The values are free energies. VASP had its PBE-made files, a cubic box of 11 Å and the stated cutoff. Its error is against PySCF with all electrons, and includes those of its frozen cores, its overlapping spheres, its cutoff and its box, and that of PySCF's basis. The box's reached 3.5% in tests with Cs, at 3 eV. VASP's error is given as a percentage only where the all-electron repulsion is over 3 eV. A null is a run that didn't converge or finish, as VASP's may not where its spheres overlap far.", "values": [{"distance_Å": 1.0, "all_electrons_eV": 227.0, "VASP_eV": {"Kr and Sb at 400 eV": 195.6, "Kr_GW and Sb_sv_GW at 900 eV": 191.5}, "error_in_%": {"Kr and Sb at 400 eV": -13.8, "Kr_GW and Sb_sv_GW at 900 eV": -15.6}}, {"distance_Å": 1.1, "all_electrons_eV": 151.6, "VASP_eV": {"Kr and Sb at 400 eV": 146.2, "Kr_GW and Sb_sv_GW at 900 eV": 132.4}, "error_in_%": {"Kr and Sb at 400 eV": -3.5, "Kr_GW and Sb_sv_GW at 900 eV": -12.7}}, {"distance_Å": 1.2, "all_electrons_eV": 103.6, "VASP_eV": {"Kr and Sb at 400 eV": 106.2, "Kr_GW and Sb_sv_GW at 900 eV": 95.01}, "error_in_%": {"Kr and Sb at 400 eV": 2.5, "Kr_GW and Sb_sv_GW at 900 eV": -8.3}}, {"distance_Å": 1.3, "all_electrons_eV": 71.66, "VASP_eV": {"Kr and Sb at 400 eV": 75.57, "Kr_GW and Sb_sv_GW at 900 eV": 68.99}, "error_in_%": {"Kr and Sb at 400 eV": 5.5, "Kr_GW and Sb_sv_GW at 900 eV": -3.7}}, {"distance_Å": 1.4, "all_electrons_eV": 49.69, "VASP_eV": {"Kr and Sb at 400 eV": 52.96, "Kr_GW and Sb_sv_GW at 900 eV": 49.6}, "error_in_%": {"Kr and Sb at 400 eV": 6.6, "Kr_GW and Sb_sv_GW at 900 eV": -0.2}}, {"distance_Å": 1.5, "all_electrons_eV": 34.41, "VASP_eV": {"Kr and Sb at 400 eV": 36.72, "Kr_GW and Sb_sv_GW at 900 eV": 35.0}, "error_in_%": {"Kr and Sb at 400 eV": 6.7, "Kr_GW and Sb_sv_GW at 900 eV": 1.7}}, {"distance_Å": 1.6, "all_electrons_eV": 23.75, "VASP_eV": {"Kr and Sb at 400 eV": 25.27, "Kr_GW and Sb_sv_GW at 900 eV": 24.26}, "error_in_%": {"Kr and Sb at 400 eV": 6.4, "Kr_GW and Sb_sv_GW at 900 eV": 2.1}}, {"distance_Å": 1.8, "all_electrons_eV": 11.24, "VASP_eV": {"Kr and Sb at 400 eV": 11.79, "Kr_GW and Sb_sv_GW at 900 eV": 11.31}, "error_in_%": {"Kr and Sb at 400 eV": 4.9, "Kr_GW and Sb_sv_GW at 900 eV": 0.6}}, {"distance_Å": 2.0, "all_electrons_eV": 5.286, "VASP_eV": {"Kr and Sb at 400 eV": 5.455, "Kr_GW and Sb_sv_GW at 900 eV": 5.264}, "error_in_%": {"Kr and Sb at 400 eV": 3.2, "Kr_GW and Sb_sv_GW at 900 eV": -0.4}}, {"distance_Å": 2.2, "all_electrons_eV": 2.497, "VASP_eV": {"Kr and Sb at 400 eV": 2.538, "Kr_GW and Sb_sv_GW at 900 eV": 2.475}}]}, "run_times": ["a free atom's levels in PySCF, in r²SCAN and then Hartree–Fock, to choose its frozen core, 2 runs (1 atoms): 3 to 17 s each on 16 vCPUs (AMD EPYC, Intel Xeon).", "all-electron runs of a free atom in PySCF: a search of its configurations in r²SCAN, and then LDA, PBE0, ωB97M-V, Hartree–Fock, MP2 and CCSD(T), 2 runs (1 atoms): 44 to 137 s each on 16 vCPUs (AMD EPYC, Intel Xeon).", "all-electron runs of the pair at each distance in PySCF: a search of its configurations in r²SCAN, and then LDA, PBE0, ωB97M-V, Hartree–Fock, MP2 and CCSD(T) (2 atoms): 3,695 s on 32 vCPUs (Intel Xeon).", "a search of the pair's configurations, in all-electron Hartree–Fock in PySCF (2 atoms): 1,285 s on 16 vCPUs (AMD EPYC).", "all-electron r²SCAN single points without spin in PySCF, of the pair and its atoms (2 atoms): 117 s on 16 vCPUs (AMD EPYC)."]}